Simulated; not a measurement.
{"formula": "BaSr2MnCl8", "space_group": "P2/m", "property": "effective masses", "method": {"name": "r²SCAN+U+rVV10 without spin–orbit coupling or phonons, as the bare bands' conductivity masses, averaged over each edge's carriers at 300 K", "program": "The DFT code and BoltzTraP2 26.3.1"}, "notes": ["A carrier's mass is the harmonic mean over directions.", "The distance to the next band is the least at one k-point, among the states within 0.1 eV of the edge.", "A density-of-states mass is that of one band with both spins which would hold as many carriers.", "The moments are held in their order, which a real crystal may have lost at 300 K. Another order, even of nearly the same energy, can halve or double a heavy mass.", "These masses can depend strongly on the U, and with the same U two codes differed by a quarter in one of our tests. Real carriers in such a crystal may hop as small polarons, which are left out.", "Coordinates of k are in the reciprocal axes of the conventional cell.", "The remaining notes are on the crystal's structure and ground state.", "In our tests on five chlorides and bromides, the gap in r²SCAN with a U was up to 1.5 eV too narrow.", "r²SCAN+U+rVV10 can choose the wrong magnetic order, or give one to a crystal that really has none."], "caution": "Some of these results are doubtful; see the notes after them.", "structure": {"cell": {"a": 6.484, "b": 8.761, "c": 6.348, "beta": 89.87}, "sites": [["Ba", "1a", 0, 0, 0], ["Sr", "2l", 0.5, 0.2651, 0.5], ["Mn", "1b", 0, 0.5, 0], ["Cl", "2m", 0.2562, 0, 0.6052], ["Cl", "2n", 0.2325, 0.5, 0.667], ["Cl", "4o", 0.2345, 0.2874, 0.1373]], "relaxed_in": "r²SCAN+U+rVV10 (U = 1.7 eV on Mn)", "starting_structure": "a calculated one from the Alexandria database"}, "values": {"electron_mass_mₑ": 0.55, "electron_masses_by_direction_mₑ": {"along b": 0.49, "at 4° from a": 0.53, "at 4° from the normal to the ab plane": 0.65}, "electron_density_of_states_mass_mₑ": 0.34, "effective_density_of_conduction_states_at_300_K_per_cm3": 4.9e+18, "conduction_bottom_at": "Γ", "distance_to_the_next_conduction_band_of_its_spin_eV": 0.96, "distance_to_the_conduction_bottom_of_the_other_spin_eV": 0.15, "hole_mass_mₑ": 4.0, "hole_masses_by_direction_mₑ": {"at 7° from [101]": 1.5, "at 8° from [10−1]": 16, "along b": 40}, "hole_density_of_states_mass_mₑ": 3.6, "effective_density_of_valence_states_at_300_K_per_cm3": 1.7e+20, "valence_top_at": "zone-boundary point k = (0, 0.5, 0)", "distance_to_the_next_valence_band_of_its_spin_eV": 0.02, "distance_to_the_valence_top_of_the_other_spin_eV": 0.59}, "ground_state": {"method": "r²SCAN+U+rVV10", "program": "dft", "energy_above_hull_meV_per_atom": 98, "magnetic_order": "ferromagnetic", "kind_of_order_is_decided_in_this_method": false}, "notes_on_the_results": {"notes": ["The remaining notes are on the crystal's structure and ground state.", "The magnetic order is undecided, since the lowest states are too close to rank with confidence.", "The gap depends on the order: in r²SCAN+U+rVV10 and on the same k-points, another state, with opposed spins and no net moment, has a gap that is 0.19 eV wider."], "on_the_method": {"known_error": "We have no test on magnets or on bands as narrow as its holes', whose masses depend strongly on the functional and the U, and whose real carriers often hop as small polarons."}}, "run_times": {"this_property": ["r²SCAN+U+rVV10 single point with band energies, 6 runs (12 atoms, 108 k-points, spin-polarised): from 28 s (bands at 52 k-points) to 72 s (bands at 320 k-points) on 16 vCPUs (Intel Xeon), summing to 4.0 min.", "BoltzTraP2, band interpolation and Boltzmann transport (12 atoms, 6 bands, 561 irreducible k-points): 19 s on 4 vCPUs (AMD EPYC).", "Together these used 65 vCPU-minutes."]}}